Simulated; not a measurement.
{"material": "amorphous In₇₃Al₁₃Sn₈Ga₆ oxide", "nominal_atomic_percent": {"Al": 5.12, "Ga": 2.36, "In": 28.74, "O": 60.63, "Sn": 3.15}, "how_its_cells_were_made": "The learned potential PET-MAD-S 1.6 cooled 6 melts of about 100 atoms (starting temperature 2900 to 3600 K) at 64 to 79 K/ps, with its pressure corrected to DFT's, to 45% of their starting temperature, and then to 300 K in a few ps. VASP, in r²SCAN+rVV10 without spin, then relaxed each glass's atoms and volume at 0 K. Springs kept the hot anions from pairing. So fast a quench leaves more disorder than a real glass has, and the composition may really crystallise or unmix.", "cell": "Number 2 of 6. One cell's values scatter about the glass's.", "atoms_in_the_cell": {"Al": 5, "Ga": 3, "In": 28, "O": 60, "Sn": 3}, "structure": {"method": "A learned potential's quench, last relaxed in r²SCAN+rVV10 by our DFT code.", "cubic_cell_side_angstrom": 10.757, "positions_angstrom": {"Al": [[9.96, 0.33, 0.27], [10.13, 5.35, 5.91], [9.21, 6.45, 0.05], [2.31, 6.59, 5.63], [5.66, 9.13, 7.63]], "Ga": [[5.18, 6.4, 0.88], [2.08, 4.46, 7.75], [0.55, 5.84, 3.28]], "In": [[7.52, 6.05, 8.52], [1.79, 5.93, 0.1], [10.16, 10.68, 8.17], [5.05, 8.21, 4.54], [2.08, 9.54, 10.38], [7.82, 5.84, 3.23], [7.71, 3.42, 1.0], [2.41, 8.15, 2.76], [4.78, 4.02, 9.65], [0.25, 7.37, 8.15], [10.01, 8.61, 2.21], [2.25, 0.33, 3.3], [10.54, 2.61, 2.59], [7.56, 0.14, 2.77], [3.19, 1.61, 7.92], [4.96, 9.36, 1.61], [2.36, 9.53, 6.62], [3.98, 6.88, 8.66], [10.11, 10.36, 4.92], [5.17, 0.61, 5.08], [7.93, 2.88, 4.41], [7.96, 8.2, 5.86], [5.39, 5.15, 5.89], [7.15, 2.48, 7.74], [10.13, 3.21, 9.71], [0.05, 2.45, 6.52], [5.35, 1.1, 10.17], [5.03, 3.48, 2.68]], "O": [[2.26, 2.93, 6.53], [3.61, 0.37, 6.43], [2.98, 9.89, 1.65], [0.31, 9.74, 0.65], [1.06, 9.33, 8.53], [0.82, 7.01, 1.84], [9.16, 1.96, 7.96], [6.01, 9.58, 5.97], [9.37, 6.43, 7.12], [3.2, 9.38, 4.47], [6.77, 7.0, 4.66], [4.05, 6.84, 5.86], [1.24, 5.2, 5.98], [8.65, 9.17, 3.94], [5.65, 5.96, 9.69], [3.77, 1.78, 3.82], [0.46, 1.28, 9.84], [8.87, 10.57, 9.7], [9.16, 1.21, 3.79], [3.73, 5.21, 0.54], [6.28, 5.05, 1.69], [6.91, 4.5, 7.29], [1.29, 7.83, 6.32], [6.76, 1.77, 5.77], [9.83, 6.18, 4.34], [0.62, 0.42, 6.53], [6.74, 2.18, 2.61], [6.15, 8.04, 0.58], [1.39, 1.49, 1.77], [0.7, 9.58, 3.51], [6.58, 7.61, 7.49], [6.67, 2.86, 10.07], [0.25, 3.97, 8.0], [0.96, 1.84, 4.38], [3.97, 4.4, 4.3], [3.96, 8.79, 7.91], [8.68, 9.97, 1.3], [8.36, 7.6, 9.74], [8.69, 4.82, 10.25], [4.19, 2.54, 0.74], [0.01, 6.74, 10.12], [2.74, 3.24, 9.18], [8.84, 6.89, 1.7], [2.1, 6.55, 3.95], [9.53, 3.73, 5.54], [6.57, 4.41, 4.31], [6.32, 10.72, 0.79], [0.92, 3.9, 0.32], [9.38, 1.99, 0.81], [4.47, 7.47, 2.53], [5.74, 10.11, 3.43], [3.17, 0.6, 9.86], [1.16, 4.13, 3.15], [2.0, 6.13, 8.59], [8.91, 4.01, 2.66], [4.07, 4.87, 7.64], [3.11, 7.74, 10.55], [5.14, 2.12, 8.31], [9.33, 9.44, 6.69], [6.22, 10.1, 8.98]], "Sn": [[2.4, 3.26, 4.53], [2.17, 2.26, 0.13], [7.46, 9.3, 10.4]]}}, "density": {"method": "The volume that VASP's r²SCAN+rVV10 gave after the learned potential's quench.", "known_error": "It was 4% from the measured density (root mean square) in 45 oxide glasses and dense films.", "g_per_cm3": 6.5}, "thermal_conductivity": {"method": "Calculated by the harmonic theory of Allen and Feldman, in r²SCAN+rVV10 without spin, by our plane-wave PAW DFT code. That relaxed the cell's atoms again at its volume, to 0.003 eV/Å, and found its force constants by perturbation theory, at 500 eV and Γ. They were interpolated to 4×4×4 wavevectors, with the long-ranged forces of the Born charges. A mode's diffusivity sums its couplings to the others by the heat flux, and we gave that sum's delta function a Gaussian's standard deviation of 1.1 meV, which is four spacings of the lower half of the modes. The modes have Bose–Einstein statistics, and the structure is frozen at every temperature. Anharmonicity, the long free paths of sound waves, any electrons' heat and a film's interfaces are left out.", "known_error": "It usually reads low, and it failed its check on films. For about 55 bulk oxide glasses at room temperature, it gave a median 0.8 of the measured value, and 0.65 to 1.1 for eight in ten. About a quarter of those were measured as diffusivities, which we multiplied by our own heat capacities. For 19 oxide and nitride films the median was 0.8 too, but that range was 0.5 to 1.6, and it predicted the changes between one laboratory's films no better than assuming none. In–Zn and In–Ga–Zn oxides read 0.45 to 0.75, and no oxide of Hf or Zr could be checked. Other temperatures are nearly unchecked, and the cold values can be much lower still, as Si₃N₄'s was at 100 K.", "at_300_k_w_per_m_k": 0.812, "along_x_y_and_z_at_300_k_w_per_m_k": [0.847, 0.822, 0.767], "by_temperature_w_per_m_k": {"100 K": 0.446, "150 K": 0.594, "200 K": 0.696, "250 K": 0.765, "300 K": 0.812, "400 K": 0.869, "500 K": 0.899, "600 K": 0.917}}, "dielectric_response": {"method": "Perturbation theory in r²SCAN+rVV10 by our DFT code, on a shifted 2×2×2 mesh, with the ions' part from the harmonic modes at Γ. One soft mode can dominate that part in a cell.", "known_error": "These weren't themselves checked against measurements. In 356 oxide cells both constants were a median 2% above those of a method in VASP, whose static constant erred by about 25% against measured oxides. That one was 1.6 to 1.8 times too high for five of nine films with much La or Zr, and only 0.4 to 0.6 of the four highest measured constants, those of Nb₂O₅, SrTa₂O₆, LaLuO₃ and a bismuth borate.", "electronic_dielectric_constant": 4.3, "static_dielectric_constant": 15.6, "mean_born_charges_e": {"Al": 2.77, "Ga": 3.12, "In": 3.29, "O": -2.12, "Sn": 4.02}}, "run_times": ["r²SCAN+rVV10 relaxation, perturbation theory with a field and Allen–Feldman sums in our DFT code (99 atoms): 520 s on 16 vCPUs (AMD EPYC)."]}